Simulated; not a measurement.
{"formula": "CrTiTaO6", "space_group": "P4_2nm", "property": "band gap", "method": {"name": "HSE06, without phonons or spin–orbit coupling, but for the values that name the coupling", "program": "dft", "known_error": "In our tests on 44 magnetic insulators of 3d metals, HSE06 missed the measured gap, mostly an edge of absorption, by 0.7 eV on average, and was usually too wide."}, "notes": ["Whether the gap is direct is judged in the zone of the magnetic cell, which is twice as large as the crystal's primitive cell and folds its bands.", "Excitations within a partly filled d shell can absorb light far below this gap.", "That is with the moments along c, and is only an estimate, since a magnet's band edges may be other states in the two methods.", "The remaining notes are on the crystal's structure and ground state.", "r²SCAN+U can choose the wrong magnetic order, or give one to a crystal that really has none."], "structure": {"cell": {"a": 4.631, "c": 9.005}, "sites": [["Cr", "2a", 0, 0, 0], ["Ti", "2a", 0, 0, 0.3313], ["Ta", "2a", 0, 0, 0.667], ["O", "4c", 0.1951, 0.1951, 0.4992], ["O", "4c", 0.1949, 0.1949, 0.1687], ["O", "4c", 0.1985, 0.1985, 0.8316]], "relaxed_in": "r²SCAN+U (U = 1 eV on Cr and 1.4 eV on Ti)", "starting_structure": "a calculated one from the Materials Project"}, "values": {"band_gap_eV": 3.57, "gap_type": "indirect", "least_direct_gap_eV": 3.64, "band_gap_with_spin_orbit_eV": 3.57, "sizes_of_the_largest_moments_within_atomic_spheres_μB": {"Cr": 2.46}}, "ground_state": {"method": "r²SCAN+U", "program": "dft", "energy_above_hull_meV_per_atom": 0, "band_gap_eV": 2.28, "band_gap_with_spin_orbit_eV": 2.28, "magnetic_order": "antiferromagnetic"}, "notes_on_the_results": {"notes": ["Spin–orbit coupling doesn't change the gap in r²SCAN+U on this structure, and so is taken not to change HSE06's."]}, "run_times": {"this_property": ["HSE06 single point with band energies (36 atoms, 45 k-points, bands at 11 k-points, spin-polarised): 2.2 min on 32 vCPUs (AMD EPYC)."]}}